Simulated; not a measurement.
{"formula": "YTaGe", "space_group": "I4/mmm", "property": "relaxed structure and formation energy", "method": {"name": "r²SCAN", "program": "dft", "known_error": "On alloys and other crystals with few anions or none in our tests, it missed measured formation enthalpies by 0.05 eV per atom and volumes by 1.5% on average. Its competing phases and elements may have used any of our builds. Put on one zero, their energies agreed within 0.13 meV per atom in nine of ten, but about one magnetic run in fifty ended in another state."}, "notes": ["A learned potential took the relaxation's first steps, and DFT finished it. No distortion of lower symmetry was looked for, except any that an order of spins or orbitals brings, so the crystal may be unstable against one.", "The values with spin–orbit coupling rest on a further run, with no atom moved and the spins started along c. All the others leave it out.", "The hull is built from a list of measured and predicted phases of these elements, in the same method. Most of those were relaxed by a learned potential and then loosely by DFT, which in a few left the potential's cell as it was.", "In our tests the cohesive energies of 22 transition metals missed by 0.4 eV per atom on average, and a compound carries its elements' errors in proportion.", "The states at the Fermi level are averaged over about 0.1 eV.", "The formation energy is relative to hcp Y (ferromagnetic in r²SCAN, unlike the real metal; the moments lower that metal by about 40 meV per Y atom), bcc Ta and diamond Ge.", "r²SCAN can give a metal moments that are too large, or that the real one lacks, and can choose the wrong order."], "values": {"formation_energy_eV_per_atom": -0.664, "energy_above_hull_meV_per_atom": 37, "cohesive_energy_eV_per_atom": 5.98, "band_gap_eV": 0.0, "states_at_fermi_level_per_eV_per_atom": 0.54, "unenhanced_sommerfeld_coefficient_mJ_per_K2_per_mol_of_atoms": 1.27, "density_g_per_cm3": 8.98, "volume_Å3_per_atom": 21.1, "magnetic_order": "antiferromagnetic", "kind_of_order_is_decided_in_this_method": true, "net_moment_μB_per_formula_unit": 0.0, "formation_energy_with_spin_orbit_eV_per_atom": -0.664, "band_gap_with_spin_orbit_eV": 0.0, "states_at_fermi_level_with_spin_orbit_per_eV_per_atom": 0.53, "dimensions_of_bonding": 3, "is_polar": false, "nearest_neighbours_Å": {"Ta–Ge": 2.79, "Y–Ge": 2.95}, "neighbours": {"Y": "5 Ge (4 at 2.95 and 1 at 3.20 Å), 4 Ta at 3.42 Å and 4 Y at 3.69 Å", "Ta": "4 Ge at 2.79 Å, 4 Ta at 2.83 Å and 4 Y at 3.42 Å", "Ge": "4 Ta at 2.79 Å and 5 Y (4 at 2.95 and 1 at 3.20 Å)"}, "shortest_distances_of_other_pairs_Å": {"Ge–Ge": 3.89}, "lowest_mixture_of_other_formulas": [{"formula": "Y4Ge3", "space_group": "I-43d", "share_of_atoms": 0.583, "formation_energy_eV_per_atom": -1.013, "structure_is_by_analogy": true}, {"formula": "Ta3Ge", "space_group": "P4_2/n", "share_of_atoms": 0.333, "formation_energy_eV_per_atom": -0.329, "structure_is_from": "the Materials Project"}, {"formula": "Ta", "space_group": "P-42_1m", "share_of_atoms": 0.083, "formation_energy_eV_per_atom": -0.01, "lies_below_the_elements_reference": true, "structure_is_from": "the Materials Project"}], "energy_above_that_mixture_meV_per_atom": 37}, "structure": {"cell": {"a": 4.001, "c": 15.821}, "sites": [["Y", "4e", 0, 0, 0.1752], ["Ta", "4c", 0, 0.5, 0], ["Ge", "4e", 0, 0, 0.3771]], "relaxed_in": "r²SCAN", "before_relaxation": {"source": "a calculated one from the Alexandria database", "space_group": "I4/mmm", "cell": {"a": 4.02, "c": 15.785}, "sites": [["Y", "4e", 0, 0, 0.1748], ["Ta", "4c", 0, 0.5, 0], ["Ge", "4e", 0, 0, 0.3754]]}}, "notes_on_the_results": {"notes": ["Another structure of this formula, one from OQMD in space group P4/nmm, lies 32 meV per atom below the crystal. That structure has a formation energy of −0.696 eV per atom and 21.1 Å³ per atom, and is listed with 6 atoms in its primitive cell. On its own mesh of k-points, that structure's gap is zero in r²SCAN."]}, "run_times": {"relaxation_and_ground_state": ["The learned potential PET-MAD, first guess at the structure, which DFT may not use (6 atoms): 10 s on 4 vCPUs (AMD EPYC).", "r²SCAN single point, 10 runs: from 8 s (6 atoms, 400 k-points, light settings) to 45 s (12 atoms, 196 k-points, spin-polarised, light settings) on 4 vCPUs (Intel Xeon), summing to 3.9 min.", "r²SCAN single point, 5 runs (12 atoms, spin-polarised): from 9 s (200 k-points, light settings) to 30 s (288 k-points, light settings) on 16 vCPUs (AMD EPYC), summing to 84 s.", "r²SCAN relaxation (6 atoms, 400 k-points, spin-polarised, 5 steps): 10 s on 16 vCPUs (AMD EPYC).", "r²SCAN single point with band energies (12 atoms, 392 k-points, bands at 103 k-points, spin-polarised): 24 s on 16 vCPUs (AMD EPYC).", "r²SCAN single point with density of states (12 atoms, 98 k-points, 784-point k-mesh for the density of states, spin-polarised): 12 s on 16 vCPUs (AMD EPYC).", "r²SCAN+SOC single point with density of states (12 atoms, 98 k-points, 784-point k-mesh for the density of states): 33 s on 16 vCPUs (AMD EPYC).", "Together these used 60 vCPU-minutes."]}}